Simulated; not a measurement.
{"formula": "PdAu2Zn", "space_group": "I4/mmm", "property": "plasma frequency and Fermi velocity", "method": {"name": "r²SCAN", "program": "The DFT code and BoltzTraP2 26.3.1", "known_error": "In our tests on 28 metals, its plasma frequencies missed the measured ones by 13% in the median and were mostly too high, most of all in the magnets Fe and FeSn, at 1.7 and 2.6 times the measured."}, "notes": ["BoltzTraP2 interpolated the bands from 161 irreducible k-points. The sums over the Fermi surface are at 300 K, without spin–orbit coupling. The plasma frequency is Drude's, unscreened. All electrons are taken to have one mean free path λ, which isn't calculated. Correlations that make electrons heavier are left out."], "values": {"plasma_frequency_eV": 7.11, "rms_fermi_velocity_1e5_m_per_s": 10.9, "resistivity_times_mean_free_path_1e-16_ohm_m2": 10.9, "lowest_plasma_frequency_eV": 6.59, "highest_plasma_frequency_eV": 8.05, "resistivity_times_mean_free_path_along_best_axis_1e-16_ohm_m2": 8.51, "resistivity_times_mean_free_path_along_worst_axis_1e-16_ohm_m2": 12.6}, "structure": {"cell": {"a": 4.016, "c": 15.811}, "sites": [["Pd", "4c", 0, 0.5, 0], ["Au", "4d", 0, 0.5, 0.25], ["Au", "4e", 0, 0, 0.121], ["Zn", "4e", 0, 0, 0.3862]], "relaxed_in": "r²SCAN", "starting_structure": "a calculated one, made by putting other elements into a structure from the Materials Project or the Crystallography Open Database and relaxing it with the learned potential PET-OMat"}, "ground_state": {"method": "r²SCAN", "program": "dft", "energy_above_hull_meV_per_atom": 52, "magnetic_order": "none"}, "notes_on_the_results": {"notes": ["The plasma frequency is 6.59 eV in the ab plane and 8.05 along c, with a root mean square of 7.11. On their own k-mesh, these sums have 0.26 states per eV and atom at the Fermi level.", "The resistivity times λ is 12.6 × 10⁻¹⁶ Ω m² in the ab plane and 8.51 along c, with a harmonic mean of 10.9.", "The remaining notes are on the crystal's structure and ground state.", "The crystal lies 52 meV per atom above another structure of this formula, one from Alexandria in space group P4/mmm."]}, "run_times": {"this_property": ["r²SCAN single point with band energies, 2 runs (8 atoms, 400 k-points): 14 s (bands at 60 k-points) and 24 s (bands at 161 k-points) on 4 vCPUs (AMD EPYC).", "r²SCAN single point with band energies (8 atoms, 400 k-points, bands at 320 k-points): 12 s on 16 vCPUs (AMD EPYC).", "BoltzTraP2, band interpolation and Boltzmann transport, 2 runs (8 atoms, 5 bands): 12 s (60 irreducible k-points) and 13 s (161 irreducible k-points) on 4 vCPUs (Intel Xeon).", "Together these used 7.4 vCPU-minutes."]}}